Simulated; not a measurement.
{"formula": "Pd2TiIn", "space_group": "Fm-3m", "property": "surface energy and work function", "of": {"face": "(1 1 1)", "terminations": ["half a plane of Pd, with Ti at 0.92 Å beneath it as cut", "half a plane of Pd, with In at 0.92 Å beneath it as cut"]}, "method": {"name": "r²SCAN on a slab", "program": "dft", "known_error": "In our r²SCAN tests, work functions were 0.2 eV too low on average and up to 0.7 (37 faces of 16 crystals), and five elements' mean surface energies within 21% of measurement; compounds' are untested."}, "notes": ["The surface stress is rough: in our test on one face of a metal, it went from 0.8 to 1.9 N/m with the mesh and the thickness.", "The cut leaves half of one plane on each side, and a face that ends in a whole plane can have very different values.", "The cut breaks 16.9 Pd–In (2.77 Å), 16.9 Pd–Pd (3.20 Å), 16.9 Pd–Ti (2.77 Å) and 16.9 Ti–In (3.20 Å) bonds per nm², for the two new faces together.", "The slab's two sides differ, so its energy and stress are their means, and any pair of numbers is in the order of the terminations.", "The slab is bare and stoichiometric. A learned potential (PET-OMat) chose its cut and starting positions, from which r²SCAN relaxed it, with its middle held. A reconstruction may have been missed, and no other thickness was tried."], "caution": "The crystal's structure or ground state is in some doubt; see the notes after the results.", "values": {"mean_surface_energy_J_per_m2": 1.61, "work_function_eV": [4.18, 4.02], "mean_tensile_surface_stress_averaged_over_directions_N_per_m": 1.9, "outer_atoms_move_out_from_slab_middle_A": [{"Pd": -0.28}, {"Pd": -0.39}]}, "structure": {"cell": {"a": 6.401}, "sites": [["Pd", "8c", 0.25, 0.25, 0.25], ["Ti", "4a", 0, 0, 0], ["In", "4b", 0.5, 0.5, 0.5]], "relaxed_in": "r²SCAN", "starting_structure": "a calculated one from the Materials Cloud three-dimensional crystals database, as copied in the data set Massive Atomic Diversity", "slab": {"atoms": 32, "thickness_A": 14.8, "surface_cell": {"a": 4.53, "b": 7.84, "gamma": 90.0}}}, "ground_state": {"method": "r²SCAN", "program": "dft", "energy_above_hull_meV_per_atom": 0, "magnetic_order": "none"}, "notes_on_the_results": {"notes": ["Another cut of this face gives 1.62 J/m², as the mean of its two sides.", "Another cut of this face gives 1.57 J/m².", "The remaining notes are on the crystal's structure and ground state.", "Learned potentials relaxed some other structures of this formula and put them higher, and DFT didn't calculate them, so one may still be lower."]}, "run_times": {"this_property": ["The learned potential PET-OMat, first guess at the structure, which DFT may not use (4 atoms): 6 s on 4 vCPUs (Intel Xeon).", "The learned potential PET-OMat, screening and relaxations of candidate slabs, 3 runs (at most 112 atoms): from 24 s (1 face) to 85 s (8 faces) on 16 vCPUs, summing to 2.3 min.", "r²SCAN relaxation in a fixed cell, 6 runs (cell with vacuum): from 18 s (16 atoms, 64 k-points, 5 steps) to 76 s (32 atoms, 40 k-points, 5 steps) on 16 vCPUs (AMD EPYC), summing to 4.6 min.", "r²SCAN single point, 5 runs (cell with vacuum): from 21 s (20 atoms, 144 k-points) to 76 s (32 atoms, 84 k-points) on 16 vCPUs (AMD EPYC), summing to 3.9 min.", "r²SCAN single point, 6 runs: from 27 s (4 atoms, 3,024 k-points) to 99 s (8 atoms, 1,512 k-points) on 4 vCPUs (AMD EPYC), summing to 5.4 min.", "Together these used 3.2 vCPU-hours.", "These runs were for 6 cuts of its faces together."]}}